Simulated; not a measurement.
{"formula": "LaNiC2", "space_group": "Amm2", "property": "the elastic constants, and the bulk, shear and Young's moduli, in a hybrid", "method": {"name": "small strains in a hybrid, starting from the crystal as relaxed in HSEsol", "program": "dft", "run_in": "HSEsol", "as_run": ["The DFT code strained the relaxed crystal in HSEsol. Its stresses are corrected for a coarse k-mesh by runs of r²SCAN. r²SCAN has next to no gap there, so a second coarse mesh checks that correction."], "in_general": "The crystal is strained slightly along each independent direction, in the hybrid that relaxed it and its own magnetic order. Each cell's atoms are relaxed on a coarse k-mesh, and r²SCAN's change of stress on a fine one corrects for that, except in a magnetic or correlated insulator, or where a strain nearly closes r²SCAN's gap. The moduli are Hill's means at 0 K. The DFT code relaxes the crystal and each strained cell's atoms, and gives the stresses. Our own scripts combine them and fit the constants.", "caveats": ["Those differ slightly, which adds to the error of any difference between the runs, and can by itself fail a check."]}, "values": {"bulk_modulus_in_GPa": 152, "shear_modulus_in_GPa": 92, "Young's_modulus_in_GPa": 231}, "structure": {"cell": {"a": 3.935, "b": 4.5, "c": 6.077}, "sites": [["La", "2a", 0, 0, 0], ["Ni", "2b", 0.5, 0, 0.3921], ["C", "4e", 0.5, 0.1498, 0.6979]], "relaxed_in": "HSEsol", "starting_structure": "a calculated one from the Materials Project"}, "notes_on_the_results": {"notes": ["The DFT code strained the relaxed crystal in HSEsol. Its stresses are corrected for a coarse k-mesh by runs of r²SCAN. r²SCAN has next to no gap there, so a second coarse mesh checks that correction.", "Elastic constants in GPa (atoms relaxed under strains of about 2%, x along a and y in the plane of a and b): C₁₁ = 218, C₁₂ = 87.2, C₁₃ = 79.6, C₂₂ = 318, C₂₃ = 126, C₃₃ = 281, C₄₄ = 131, C₅₅ = 90.1, C₆₆ = 76.5.", "A polycrystal, by Hill's mean: bulk modulus 152 GPa, shear modulus 92.5 GPa, Young's modulus 231 GPa, Poisson's ratio 0.25.", "With 729 k-points on the coarse mesh in place of 512, the bulk and shear moduli are 153 and 92.6 GPa, and single strains' stiffnesses move by up to 1%.", "Held at HSEsol's lattice and not its own, and with its atoms relaxed, r²SCAN gives a bulk modulus of 162 GPa and a shear modulus of 89.3 GPa."], "on_the_method": {"caveats": ["With 729 k-points on the coarse mesh in place of 512, the bulk and shear moduli are 153 and 92.6 GPa, and single strains' stiffnesses move by up to 1%."]}}, "run_times": {"this_calculation": ["r²SCAN relaxation in a fixed cell for the elastic constants, 7 runs (4 atoms, 7,600 k-points): from 67 s (5 steps) to 2.8 min (7 steps) on 16 vCPUs (AMD EPYC), summing to 15 min.", "HSEsol relaxation in a fixed cell for the elastic constants, 6 runs (4 atoms, 8×8×8 k-mesh): from 3.6 min (5 steps) to 9.4 min (7 steps) on 16 vCPUs, summing to 33 min.", "r²SCAN single point for the elastic constants, 12 runs (4 atoms): from 6 s (8×8×8 k-mesh) to 11 s (9×9×9 k-mesh) on 4 vCPUs (AMD EPYC), summing to 95 s.", "r²SCAN single point for the elastic constants, 6 runs (4 atoms, 7,600 k-points): 19 to 52 s each on 16 vCPUs, summing to 2.7 min.", "HSEsol single point for the elastic constants, 6 runs (4 atoms, 9×9×9 k-mesh): 93 s to 2.7 min each on 16 vCPUs (AMD EPYC), summing to 13 min.", "Together these used 17 vCPU-hours."]}}